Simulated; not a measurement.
{"formula": "LuB2", "space_group": "P6/mmm", "property": "relaxed structure and ground state", "method": {"name": "r²SCANh", "program": "dft", "in_general": "The crystal is relaxed with density functional theory in a plane-wave PAW code, using r²SCANh, a hybrid of r²SCAN with a tenth of exact exchange, with spin. DFT starts from a learned potential's guess (PET-MAD or PET-OMat) where that lies near the starting structure, and from the starting structure too where the guess goes far. A few collinear magnetic orders are tried wherever a moment survives, and the relaxation keeps the starting symmetry unless such an order lowers it. All this is at 0 K, for perfectly ordered crystals, without zero-point energy, spin–orbit coupling, a Hubbard U or long-range dispersion forces. Here r²SCAN relaxes each crystal first and searches its magnetic orders. r²SCANh then relaxes it again on a coarser k-mesh, and its energy is corrected to the usual mesh by the change that r²SCAN shows between the two. That leaves an error of about 2 meV per atom in an insulator, and up to 20 in a metal. Where both functionals give a crystal no moments and a gap of over 0.15 eV, and r²SCAN shows that the coarser mesh displaces its structure, that is corrected in the same way."}, "notes": ["r²SCANh began from r²SCAN's result, and ran on a coarser k-mesh. Its energy is corrected to the usual mesh by the change that r²SCAN shows between the two, which in a metal leaves it uncertain by 5 to 20 meV per atom."], "structure": {"cell": {"a": 3.233, "c": 3.693}, "sites": [["Lu", "1a", 0, 0, 0], ["B", "2d", "1/3", "2/3", 0.5]], "relaxed_in": "r²SCANh", "starting_structure": "a measured one from the Crystallography Open Database", "before_relaxation": {"space_group": "P6/mmm", "cell": {"a": 3.244, "c": 3.706}, "sites": [["Lu", "1a", 0, 0, 0], ["B", "2d", "1/3", "2/3", 0.5]]}}, "values": {"volume_Å3_per_atom": 11.15, "density_g_per_cm3": 9.76, "formation_energy_eV_per_atom": -0.756, "band_gap_eV": 0.0, "magnetic_order": "none"}, "measured": ["Measured at an unlisted temperature: a = 3.244 Å and c = 3.706 Å (High Temperatures-High Pressures 22, 453, 1990; COD 1510749). The relaxed volume is 1.0% smaller."], "notes_on_the_results": {"notes": ["Relaxed LuB₂: space group P6/mmm, 3 atoms in the primitive cell, 11.15 Å³ per atom, 9.76 g/cm³", "Neighbours: Lu has 12 B at 2.63 Å and 6 Lu at 3.23 Å. B has 3 B at 1.87 Å and 6 Lu at 2.63 Å.", "Formation energy: −0.756 eV per atom, from hcp Lu (space group P6_3/mmc, ferromagnetic in the lowest state that our search found in r²SCANh, unlike the real metal) and α-rhombohedral B (space group R-3m).", "Magnetism: no moments. No lower state with moments came from a search in r²SCAN.", "r²SCAN had relaxed the crystal to 11.11 Å³ per atom.", "Band gap (r²SCANh): none, so it is a metal."]}, "run_times": {"this_calculation": ["r²SCAN single point, 6 runs (3 atoms): from 3 s (1,210 k-points, spin-polarised, light settings) to 9 s (7,938 k-points) on 4 vCPUs, summing to 32 s.", "r²SCAN relaxation, 2 runs (3 atoms): 5 s (1,440 k-points, 5 steps) and 11 s (7,938 k-points, 4 steps) on 4 vCPUs.", "r²SCANh relaxation (3 atoms, 900 k-points, 5 steps): 3.2 min on 16 vCPUs (Intel Xeon).", "Together these used 55 vCPU-minutes."]}}